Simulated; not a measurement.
{"formula": "CuAu7Al2", "space_group": "I4/mmm", "property": "optical response and colour of a metal", "method": {"name": "r²SCAN", "program": "dft", "known_error": "In our tests on 21 metals, its reflectance near 633 nm missed the measured one by 4 percentage points in the median, but by 19 to 28 in copper, TiN and AuAl₂, and in an earlier test by 38 in VN."}, "notes": ["The spectrum is that of independent particles, without local fields or spin–orbit coupling. The free electrons' damping isn't calculated, but taken as 0.1 eV. The transitions between bands are smeared by 0.1 eV, and their lifetimes, which would smooth peaks and dips, are left out.", "A reflectance is a flat surface's at normal incidence, and the colour is that of its mirror reflection in daylight. They and ε are means over polarisations. The film is free-standing and has that mean ε, and the sunlight is AM1.5G. The sphere is far smaller than the wavelength, and a value for a range is a mean over photon energy.", "r²SCAN puts the filled d bands of Au too high, so any transitions from them begin too low, in a true metal by some tenths of an eV.", "The lowest plasmon is taken as the first energy at which ε₁ rises through zero with an ε₂ under 2, or under 5 if that zero is sharp."], "structure": {"cell": {"a": 4.2, "c": 19.859}, "sites": [["Cu", "2a", 0, 0, 0], ["Au", "2b", 0, 0, 0.5], ["Au", "4d", 0, 0.5, 0.25], ["Au", "8g", 0, 0.5, 0.0958], ["Al", "4e", 0, 0, 0.3278]], "relaxed_in": "r²SCAN", "starting_structure": "a calculated one from the Alexandria database"}, "values": {"unscreened_plasma_energy_of_free_electrons_eV": 7.46, "polarisation_of_plasmon_and_onset": "none, as they are those of the mean ε", "lowest_plasmon_eV": null, "interband_onset_eV": null, "reflectance_percent": {"450 nm": 63, "550 nm": 78, "633 nm": 85, "650 nm": 87}, "permittivity_at_633_nm": {"ε1": -18, "ε2": 7.1}, "interband_ε2": {"0.5 eV": 120, "0.75 eV": 58, "1 eV": 44, "1.25 eV": 19, "1.5 eV": 11, "2 eV": 6.5, "3 eV": 7.2, "5 eV": 4.2}, "plasmonic_quality_−ε1/ε2_at_633_nm": 2.6, "colour_CIELAB": {"L*": 91, "a*": -1, "b*": 12, "C*": 12}, "sunlight_absorbed_by_an_opaque_piece_percent": 17, "daylight_through_a_10_nm_film_percent": 38, "width_of_hyperbolic_range_eV": 0.0, "absorption_of_a_small_sphere_in_water_um2_per_um3": {"400 to 700 nm": 22, "700 to 1350 nm": 1.2}, "mean_interband_ε2_from_800_to_2500_nm": 44}, "ground_state": {"method": "r²SCAN", "program": "dft", "energy_above_hull_meV_per_atom": 36, "magnetic_order": "none"}, "notes_on_the_results": {"notes": ["The mean ε₁ first rises through zero at 6.57 eV, but with an ε₂ of 3.5 that is too damped to count as a plasmon. With such a loss a zero counts only if its width is under a fifth of its energy, and this one's width is more than that energy. The mean ε has no plasmon up to 22 eV.", "Up to 8 eV, the mean ε₂ of the transitions between bands has a local peak of 7.2 at 3.0 eV. It is already over 1 at 0.3 eV, the lowest energy that is looked at, so no onset is given.", "The absorption of a small sphere of it in water has no strong, clear peak between 0.5 and 5 eV, but rises to 93 μm² per μm³ by 5 eV. The sphere's plasmon needs ε₁ near −3.5 and a small ε₂.", "From 6.42 eV to 6.86 eV, ε₁ is negative for one polarisation and positive for another, and that is the widest of several such stretches. But to count as hyperbolic it has to be larger in size than ε₂ in both, and no such range is 0.05 eV wide. Within that stretch it comes nearest at 6.64 eV, where ε is 0.28 + 3.7i across c and −0.40 + 3.2i along c."]}, "run_times": {"this_property": ["r²SCAN single point with independent-particle optics (10 atoms, 512 k-points, 135 bands, k·p interpolation between the k-points): 1.9 min on 4 vCPUs (AMD EPYC)."]}}